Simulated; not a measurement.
{"formula": "Nd3Cu4Sn4", "space_group": "Immm", "property": "Bader charges", "method": {"name": "r²SCAN, with Bader's analysis of the density", "program": "our DFT code", "known_error": "In our tests on ten compounds of lanthanides with 4f in the core, our DFT code's charge on the lanthanide was 0.03 to 0.08 e higher than VASP's, and no other element's differed by more."}, "notes": ["Sites are numbered by element in the order of the structure's list, and are given only where an element's atoms differ by 0.05 e or more.", "A Bader charge is not an oxidation state: in a salt it's usually smaller, and in an alloy it also counts how the atoms share the space.", "Our own script averages the atoms' charges, and gives any maximum of the density on a bond between two like atoms of a non-metal or metalloid to those atoms.", "Electrons between the atoms, as in an electride, count as an atom's unless the density has a maximum there.", "The values leave out spin–orbit coupling.", "The remaining notes are on the crystal's structure and ground state.", "Nd is calculated as trivalent, with its 4f electrons held in the core, so their moment and levels are left out. Its PAW file is pslibrary's, regenerated with an added f projector that was set by agreement with VASP.", "The ground state's values with spin–orbit coupling are our DFT code's without it, plus the changes that VASP finds in r²SCAN, since our DFT code can't add it with our PAW files that hold 4f electrons in the core."], "structure": {"cell": {"a": 4.563, "b": 7.005, "c": 15.002}, "sites": [["Nd", "2a", 0, 0, 0], ["Nd", "4j", 0.5, 0, 0.3661], ["Cu", "8l", 0, 0.3182, 0.3325], ["Sn", "4h", 0, 0.1998, 0.5], ["Sn", "4i", 0, 0, 0.2162]], "relaxed_in": "r²SCAN", "starting_structure": "a calculated one from the Materials Project"}, "values": {"mean_charges_e": {"Nd": 1.45, "Cu": -0.33, "Sn": -0.76}, "charges_of_unlike_sites_e": {"Nd1": 1.4, "Nd2": 1.47, "Sn1": -0.94, "Sn2": -0.57}, "mean_basin_volumes_Å3": {"Nd": 20.9, "Cu": 16.8, "Sn": 27.5}}, "ground_state": {"method": "r²SCAN", "program": "our DFT code", "energy_above_hull_meV_per_atom": 0, "magnetic_order_without_4f_moments": "none"}, "run_times": {"this_property": ["Our DFT code, r²SCAN single point with Bader charges (11 atoms, 432 k-points): 16 s on 16 vCPUs (AMD EPYC)."]}}